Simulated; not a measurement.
{"material": "amorphous WO₃", "defect": "F in place of O", "method": "These results are calculated by density functional theory, in the hybrid HSE06 unless a key names another functional. The film is modelled by 6 periodic cells, with no surface, which were chosen from 7 for a low energy and a wide gap. First the learned potential PET-MAD-S 1.6 quenched them from the melt at about 70 K/ps, with springs to keep hot anions from pairing. r²SCAN then aged each by keeping whichever of over 100 local disturbances lowered it, and r²SCAN+rVV10 relaxed it to zero stress. Plain r²SCAN then relaxed its atoms once more. Each site is a random O atom of a cell. The film only relaxes about the defect, and isn't melted or annealed with it, so an impurity that was there during growth may be bonded otherwise. Our plane-wave PAW DFT code relaxed each charge at fixed volume and spin, first in r²SCAN (500 eV) from distorted starts and from the neighbouring charges' structures, and then in HSE06 (450 eV) from the best of those, at Γ. Spin–orbit coupling and zero-point motion are left out. Charged cells have Kumagai and Oba's correction, and vertical levels that of Gake et al., both in our own code, with the film's dielectric constants from perturbation theory in r²SCAN, at Γ in one to three of its cells.", "known_error": "In our tests, mostly on vacancies, H and main-group guests in oxides and nitrides, a site's thermodynamic level in HSE06 moved by 0.05 eV in VASP at the same structures (root mean square), by 0.2 in a cell four times as large, and by 0.2 with 60% more starts, which moved a mean of six sites by 0.1. Most hardly moved, and a few by 1 eV or more. Those starts moved HSE06's vertical levels by 0.4 eV, and formation energies in both HSE06 and r²SCAN by 0.2, apart from two sites in Si₃N₄. Where we compared them, HSE06's gaps of such cells lay from about 1.5 eV under measured ones (SiO₂ and AlN) to about 1 over (Nb₂O₅), so whether a level near an edge is in a real film's gap isn't settled.", "check_against_measurements": "In HSE06, eleven vertical levels in amorphous oxides were 0.9 eV from measured absorption, photoemission and detrapping energies (root mean square), which misses our bar of 0.6, though an absorption also has the attraction that these leave out. The error in a change was 1.2 eV, against 2.1 for predicting none. HSE06's thermodynamic levels in two silicate glasses failed against redox potentials in melts: under 80% of pairs were in order, and changes were worse than predicting none. A melt compensates each charge and these cells don't, and the errors follow the defect's charge, by about 1 eV for each unit.", "definitions": "A level is the Fermi level at which two relaxed charges are equal in energy, whatever barrier lies between them. A vertical level keeps the atoms of its first charge, and has no attraction between electron and hole. Each method's edges are its own highest filled and lowest empty levels of the same cell with nothing added. They can be tail states, and they and the film's own traps can lie on the miscoordinated atoms that a fast quench leaves. U is the level at which a charge gains an electron less that at which it loses one. It is given only at sites where every carrier is on or beside the defect, so its mean needn't be the difference of the mean levels. A carrier counts as spread if under about half of it lies in a sphere of 15 atoms' volume. So small a cell can't hold a shallow, hydrogen-like state. A state with no unpaired electron is spin-restricted. Each method has its own state of each charge, which is the lowest that it found, except that one with a spread carrier has to be 0.7 eV lower to count, and one with a carrier trapped elsewhere 0.5 eV. Charges that weren't tried can be lower, as the film itself can trap further carriers. A bond is any contact within 0.45 Å of the covalent radii's sum that no third atom bridges at over 80°. Formation energies have the Fermi level at the method's own valence edge, and exchange atoms with F₂ molecules and O₂ molecules. They leave out what the glass itself gained, where undoing the defect shows a gain. An atom's spin or share is that in its Voronoi cell.", "charges_tried": ["+1", "0", "−1"], "site": "4 of 6", "place_angstrom": [-1.03, 11.6, 11.12], "bonds_of_the_O_that_was_there_in_r2scan": "W at 1.75, W at 2.15 Å", "the_host_cells_atoms_by_number_of_bonds_in_r2scan": {"O": {"1": 19, "2": 57, "3": 5}, "W": {"4": 2, "5": 10, "6": 15}}, "structure_before_relaxing_made_from_the_r2scan_host": {"lattice_angstrom": [[11.431, 1.325, -2.055], [1.124, 13.928, 0.415], [-1.978, 0.511, 13.514]], "positions_angstrom": {"O1": [3.2, 6.25, 3.5], "O2": [7.05, 8.84, 0.23], "O3": [9.49, 2.51, 4.41], "O4": [0.54, 2.2, 6.27], "O5": [6.34, 2.39, -1.17], "O6": [10.69, 13.88, 4.27], "O7": [8.64, 14.05, 0.04], "O8": [5.62, 5.25, 11.25], "O9": [0.98, 9.41, 4.62], "O10": [8.27, 1.35, 2.01], "O11": [3.56, 6.27, 8.43], "O12": [8.55, 11.13, 5.32], "O13": [7.26, 13.14, 9.06], "O14": [10.4, 10.38, 7.37], "O15": [6.37, 2.67, 10.23], "O16": [5.33, 1.61, 7.97], "O17": [4.33, 9.61, 0.04], "O18": [4.48, 1.86, 2.09], "O19": [3.82, 9.11, 11.07], "O20": [3.67, 11.25, 3.36], "O21": [5.76, 5.22, 2.84], "O22": [11.24, 13.14, 6.63], "O23": [1.69, 2.3, 2.77], "O24": [0.17, 7.89, 0.88], "O25": [0.58, 6.69, 4.61], "O26": [1.44, 10.35, 10.63], "O27": [2.45, 7.39, 6.14], "O28": [1.41, 13.64, 7.34], "O29": [6.01, 12.01, 4.44], "O30": [4.66, 12.46, 0.79], "O31": [6.53, 11.62, 7.15], "O32": [4.87, 10.56, 9.06], "O33": [4.22, 13.76, 3.25], "O34": [3.7, 3.9, 9.62], "O35": [6.01, 10.63, 2.2], "O36": [5.68, 4.47, 7.84], "O37": [2.9, 1.15, 5.2], "O38": [2.17, 9.23, 2.4], "O39": [11.5, 11.4, 4.9], "O40": [1.48, 4.35, 5.12], "O41": [3.83, 5.21, 6.0], "O42": [-1.5, 8.32, 5.34], "O43": [10.07, 16.51, 0.05], "O44": [10.23, 1.67, 7.07], "O45": [4.93, 12.65, 12.96], "O46": [3.14, -0.08, 7.71], "O47": [6.78, 2.59, 3.75], "O48": [1.82, 11.63, 5.4], "O49": [3.94, 4.29, 1.57], "O50": [3.28, 2.9, 7.21], "O51": [2.55, 8.77, 8.72], "O52": [7.66, 11.94, 13.48], "O53": [3.45, 11.89, 10.87], "O54": [3.1, 14.53, 11.92], "O55": [1.32, 12.4, 12.23], "O56": [5.68, 14.54, 10.8], "O57": [2.41, 15.31, 9.29], "O58": [2.36, 11.25, 8.11], "O59": [0.99, 11.76, 2.71], "O60": [1.59, 10.38, 0.25], "O61": [7.95, 1.19, 8.62], "O62": [6.45, 11.77, 10.97], "O63": [7.92, 1.33, 5.91], "O64": [0.25, 7.52, 7.42], "O65": [6.55, 3.11, 1.23], "O66": [6.94, -0.07, 11.0], "O67": [8.9, 12.85, 7.01], "O68": [6.73, 13.31, 2.24], "O69": [5.19, 7.74, 2.18], "O70": [1.44, 5.14, 7.63], "O71": [2.03, 8.49, -1.16], "O72": [3.29, 6.58, 13.56], "O73": [4.15, 3.15, 4.1], "O74": [2.82, 6.93, 0.98], "O75": [1.2, 6.7, 9.9], "O76": [-1.05, 4.84, 6.06], "O77": [6.34, 14.09, 6.29], "O78": [-0.59, 3.18, 8.2], "O79": [7.76, 10.2, 9.12], "O80": [8.13, 13.72, 4.56], "W81": [-0.1, 1.39, 7.91], "W82": [6.54, 11.37, 9.06], "W83": [9.46, 15.22, 4.28], "W84": [5.48, 3.41, 2.76], "W85": [1.13, 11.89, 7.05], "W86": [3.16, 12.92, 12.4], "W87": [1.75, 8.44, 0.72], "W88": [5.01, 3.72, 10.87], "W89": [3.12, 1.65, 3.37], "W90": [6.05, 0.86, 9.54], "W91": [7.59, 1.82, 0.3], "W92": [2.4, 5.95, 5.01], "W93": [10.13, 11.55, 6.18], "W94": [0.28, 10.89, 12.04], "W95": [0.15, 8.14, 5.63], "W96": [5.65, 9.17, 1.14], "W97": [1.84, 7.11, 8.4], "W98": [6.77, 12.91, 12.43], "W99": [3.19, 10.18, 9.94], "W100": [3.9, 1.12, 6.79], "W101": [1.99, 10.71, 3.57], "W102": [5.31, 12.41, 2.5], "W103": [9.91, 14.45, 7.63], "W104": [0.3, 4.03, 6.68], "W105": [4.0, 4.58, 7.75], "W106": [4.41, 6.02, 1.5], "W107": [7.2, 12.54, 5.62], "F108": [-1.03, 11.6, 11.12]}}, "gap_in_hse06_ev": 3.85, "gap_in_r2scan_ev": 2.79, "levels": [{"charges": "+1/0", "above_valence_edge_in_hse06_ev": 3.53, "below_conduction_edge_in_hse06_ev": 0.33, "above_valence_edge_in_r2scan_ev": 2.73, "notes_on_hse06": ["Here a carrier lies mainly on the film's atoms beyond the defect's first neighbours at charge 0, in a trap that the film has anyway or that the defect made."]}, {"charges": "0/−1", "above_valence_edge_in_hse06_ev": 3.49, "below_conduction_edge_in_hse06_ev": 0.37, "above_valence_edge_in_r2scan_ev": 2.76, "notes_on_hse06": ["Here a carrier lies mainly on the film's atoms beyond the defect's first neighbours at charge 0 and −1, in a trap that the film has anyway or that the defect made."]}, {"charges": "+1/−1", "above_valence_edge_in_hse06_ev": 3.51, "below_conduction_edge_in_hse06_ev": 0.35, "above_valence_edge_in_r2scan_ev": 2.74, "notes_on_hse06": ["Here a carrier lies mainly on the film's atoms beyond the defect's first neighbours at charge −1, in a trap that the film has anyway or that the defect made."]}], "gained_by_the_glass_itself_in_hse06_ev": 0.04, "states_in_hse06": [{"charge": "+1", "unpaired_electrons": 0, "lowest_of_the_charges_tried_at_fermi_levels": "below 3.51 eV", "formation_energy_in_hse06_ev": -3.6, "formation_energy_in_r2scan_ev": -2.86, "correction_included_in_hse06_ev": -0.02, "bonds_of_the_added_F": "W at 1.85 Å", "unpaired_electrons_tried_in_either_method": [0], "starts": {"HSE06": 1, "r²SCAN": 8}, "largest_force_ev_per_angstrom": 0.023, "relaxed_positions_of_atoms_that_moved_over_0.15_angstrom": {"O1": [3.5, 6.11, 3.52], "O2": [7.11, 8.79, 0.44], "O3": [9.37, 2.61, 4.23], "O5": [6.57, 2.35, -1.24], "O6": [10.51, 13.93, 4.64], "O7": [8.54, 13.91, 0.03], "O8": [6.06, 5.08, 11.26], "O9": [1.04, 9.42, 5.02], "O10": [8.21, 1.19, 2.04], "O12": [8.66, 11.23, 5.26], "O13": [7.31, 12.94, 9.09], "O14": [10.24, 10.38, 7.39], "O15": [6.52, 2.47, 10.15], "O16": [5.46, 1.39, 7.92], "O17": [4.33, 9.61, -0.24], "O18": [4.5, 1.94, 1.88], "O19": [3.99, 9.11, 11.03], "O20": [3.45, 11.35, 3.45], "O21": [5.83, 5.27, 2.66], "O22": [11.2, 13.29, 6.99], "O24": [-0.08, 7.98, 1.11], "O25": [0.88, 6.67, 4.33], "O26": [1.47, 10.0, 10.69], "O27": [2.51, 7.25, 6.14], "O28": [1.29, 13.78, 7.49], "O29": [6.0, 11.81, 4.38], "O30": [4.49, 12.49, 0.8], "O31": [6.73, 11.36, 7.12], "O33": [4.41, 13.78, 3.27], "O34": [3.97, 3.99, 9.66], "O35": [5.59, 10.45, 2.04], "O36": [5.92, 4.57, 7.88], "O37": [3.17, 1.4, 5.11], "O38": [1.96, 9.19, 2.74], "O39": [11.53, 11.6, 5.21], "O40": [1.61, 4.36, 5.2], "O41": [4.03, 5.2, 6.03], "O42": [-1.37, 8.11, 5.2], "O43": [10.25, 16.14, 0.07], "O44": [10.03, 1.97, 6.98], "O45": [4.71, 12.61, 12.87], "O46": [2.92, 0.2, 7.69], "O48": [1.69, 11.76, 5.58], "O49": [4.18, 4.5, 1.14], "O50": [3.55, 2.97, 7.26], "O52": [7.32, 11.74, 13.52], "O53": [3.31, 11.77, 10.86], "O54": [2.76, 14.4, 11.88], "O55": [1.15, 12.16, 12.22], "O57": [2.26, 15.6, 9.4], "O58": [2.34, 11.4, 8.26], "O59": [0.74, 11.67, 2.96], "O60": [1.71, 10.16, 0.42], "O61": [8.09, 0.87, 8.65], "O62": [6.33, 11.64, 10.94], "O63": [7.67, 1.54, 5.88], "O65": [6.7, 3.06, 1.12], "O66": [6.83, -0.24, 11.06], "O68": [6.73, 12.96, 2.14], "O69": [5.17, 7.82, 2.44], "O71": [2.13, 8.11, -0.78], "O72": [3.0, 7.52, 13.69], "O73": [4.12, 3.36, 3.75], "O74": [2.59, 6.87, 1.4], "O76": [-0.85, 5.19, 5.98], "O77": [6.11, 13.73, 6.38], "O78": [-0.77, 3.37, 8.07], "O79": [7.75, 10.0, 9.25], "O80": [7.92, 13.75, 4.57], "W81": [-0.16, 1.58, 7.93], "W82": [6.62, 11.2, 8.98], "W84": [5.55, 3.48, 2.52], "W85": [1.07, 12.0, 7.25], "W86": [2.88, 12.83, 12.42], "W87": [1.54, 8.4, 1.1], "W88": [5.3, 3.65, 10.83], "W89": [3.22, 1.7, 3.24], "W90": [6.1, 0.65, 9.58], "W91": [7.67, 1.64, 0.27], "W92": [2.61, 5.85, 4.99], "W93": [10.08, 11.66, 6.32], "W94": [0.59, 10.33, 12.24], "W95": [0.26, 7.88, 5.53], "W96": [5.54, 8.92, 1.0], "W98": [6.54, 12.72, 12.41], "W101": [1.85, 10.76, 3.83], "W102": [5.23, 12.28, 2.47], "W103": [9.82, 14.61, 7.45], "W104": [0.3, 4.18, 6.72], "W105": [4.24, 4.62, 7.79], "W106": [4.34, 6.2, 1.62], "F108": [-1.01, 10.81, 11.44]}}, {"charge": "0", "unpaired_electrons": 1, "carriers": "some trapped elsewhere in the film", "formation_energy_in_hse06_ev": -0.07, "formation_energy_in_r2scan_ev": -0.13, "bonds_of_the_added_F": "W at 1.85 Å", "atoms_with_most_spin": [{"atom": "W100", "spin": 0.39, "from_the_added_atom_angstrom": 6.5, "bonds": "O at 1.67, O at 1.89, O at 1.91, O at 1.93, O at 1.95 Å"}, {"atom": "W89", "spin": 0.11, "from_the_added_atom_angstrom": 8.5, "bonds": "O at 1.68, O at 1.86, O at 1.90, O at 1.91, O at 1.96 Å"}, {"atom": "W107", "spin": 0.11, "from_the_added_atom_angstrom": 5.0, "bonds": "O at 1.78, O at 1.80, O at 1.82, O at 1.96, O at 2.00, O at 2.26 Å"}], "other_minima": [{"uncorrected_energy_over_this_in_hse06_ev": 0.07, "unpaired_electrons": 1}], "unpaired_electrons_tried_in_either_method": [1], "starts": {"HSE06": 2, "r²SCAN": 11}, "largest_force_ev_per_angstrom": 0.037, "relaxed_positions_of_atoms_that_moved_over_0.15_angstrom": {"O1": [3.45, 6.12, 3.51], "O2": [7.11, 8.75, 0.43], "O3": [9.36, 2.62, 4.26], "O4": [0.57, 2.32, 6.35], "O5": [6.58, 2.39, -1.23], "O6": [10.51, 13.95, 4.63], "O7": [8.54, 13.94, 0.04], "O8": [6.19, 5.08, 11.28], "O9": [1.16, 9.44, 5.04], "O10": [8.21, 1.21, 2.05], "O12": [8.66, 11.22, 5.24], "O13": [7.36, 12.9, 9.1], "O14": [10.24, 10.37, 7.36], "O15": [6.57, 2.45, 10.18], "O16": [5.46, 1.36, 7.93], "O17": [4.32, 9.59, -0.24], "O18": [4.48, 1.96, 1.89], "O19": [4.01, 9.14, 11.04], "O20": [3.47, 11.35, 3.42], "O21": [5.79, 5.27, 2.66], "O22": [11.2, 13.28, 6.97], "O23": [1.65, 2.15, 2.72], "O24": [-0.1, 7.98, 1.05], "O25": [0.86, 6.69, 4.39], "O26": [1.48, 9.99, 10.67], "O27": [2.52, 7.25, 6.16], "O28": [1.28, 13.78, 7.5], "O29": [6.01, 11.81, 4.36], "O31": [6.74, 11.36, 7.12], "O33": [4.43, 13.79, 3.24], "O34": [4.1, 4.01, 9.66], "O35": [5.63, 10.45, 2.0], "O36": [5.98, 4.54, 7.77], "O37": [3.11, 1.39, 5.09], "O38": [1.9, 9.22, 2.7], "O39": [11.53, 11.61, 5.17], "O40": [1.6, 4.37, 5.22], "O41": [4.04, 5.22, 6.0], "O42": [-1.31, 8.21, 5.24], "O43": [10.25, 16.15, 0.08], "O44": [10.03, 1.96, 7.0], "O45": [4.74, 12.64, 12.84], "O46": [2.86, 0.19, 7.7], "O48": [1.69, 11.8, 5.56], "O49": [4.14, 4.5, 1.13], "O50": [3.58, 2.98, 7.27], "O52": [7.36, 11.78, 13.52], "O53": [3.31, 11.78, 10.86], "O54": [2.78, 14.43, 11.93], "O55": [1.17, 12.16, 12.21], "O56": [5.68, 14.43, 10.7], "O57": [2.24, 15.62, 9.43], "O58": [2.33, 11.39, 8.24], "O59": [0.75, 11.72, 2.95], "O60": [1.69, 10.17, 0.39], "O61": [8.1, 0.85, 8.66], "O62": [6.35, 11.6, 10.94], "O63": [7.67, 1.54, 5.91], "O65": [6.69, 3.06, 1.14], "O66": [6.84, -0.26, 11.06], "O68": [6.78, 13.0, 2.14], "O69": [5.14, 7.83, 2.44], "O71": [2.12, 8.13, -0.81], "O72": [2.99, 7.5, 13.69], "O73": [4.07, 3.38, 3.74], "O74": [2.56, 6.89, 1.39], "O75": [1.35, 6.8, 9.91], "O76": [-0.89, 5.15, 5.98], "O77": [6.06, 13.72, 6.34], "O78": [-0.78, 3.36, 8.09], "O79": [7.75, 9.96, 9.24], "O80": [7.94, 13.77, 4.59], "W81": [-0.16, 1.58, 7.94], "W82": [6.63, 11.19, 8.99], "W83": [9.34, 15.31, 4.3], "W84": [5.51, 3.46, 2.53], "W85": [1.07, 12.0, 7.23], "W86": [2.91, 12.86, 12.47], "W87": [1.52, 8.42, 1.06], "W88": [5.39, 3.66, 10.86], "W90": [6.09, 0.65, 9.54], "W91": [7.67, 1.65, 0.28], "W92": [2.61, 5.86, 5.01], "W93": [10.08, 11.65, 6.29], "W94": [0.61, 10.35, 12.22], "W95": [0.31, 7.95, 5.57], "W96": [5.54, 8.92, 1.0], "W98": [6.58, 12.73, 12.38], "W101": [1.85, 10.78, 3.8], "W103": [9.83, 14.6, 7.46], "W104": [0.28, 4.18, 6.73], "W105": [4.3, 4.6, 7.76], "W106": [4.31, 6.2, 1.61], "F108": [-0.99, 10.82, 11.4]}}, {"charge": "−1", "unpaired_electrons": 2, "carriers": "some trapped elsewhere in the film", "lowest_of_the_charges_tried_at_fermi_levels": "above 3.51 eV", "formation_energy_in_hse06_ev": 3.42, "formation_energy_in_r2scan_ev": 2.63, "correction_included_in_hse06_ev": 0.04, "bonds_of_the_added_F": "W at 1.85 Å", "atoms_with_most_spin": [{"atom": "W81", "spin": 0.58, "from_the_added_atom_angstrom": 6.1, "bonds": "O at 1.67, O at 1.96, O at 1.96, O at 1.98, O at 2.03, O at 2.48 Å"}, {"atom": "W100", "spin": 0.31, "from_the_added_atom_angstrom": 6.5, "bonds": "O at 1.67, O at 1.89, O at 1.90, O at 1.92, O at 1.94 Å"}, {"atom": "W102", "spin": 0.14, "from_the_added_atom_angstrom": 6.6, "bonds": "O at 1.68, O at 1.88, O at 1.92, O at 1.94, O at 1.99, O at 2.28 Å"}, {"atom": "W107", "spin": 0.14, "from_the_added_atom_angstrom": 5.1, "bonds": "O at 1.78, O at 1.80, O at 1.83, O at 1.99, O at 2.00, O at 2.20 Å"}], "other_minima": [{"uncorrected_energy_over_this_in_hse06_ev": 0.3, "unpaired_electrons": 0}], "unpaired_electrons_tried_in_either_method": [0, 2], "starts": {"HSE06": 3, "r²SCAN": 17}, "largest_force_ev_per_angstrom": 0.042, "relaxed_positions_of_atoms_that_moved_over_0.15_angstrom": {"O1": [3.63, 6.15, 3.46], "O2": [7.14, 8.84, 0.38], "O3": [9.36, 2.64, 4.19], "O4": [0.59, 2.49, 6.27], "O5": [6.61, 2.36, -1.27], "O6": [10.47, 13.96, 4.66], "O7": [8.51, 13.91, 0.04], "O8": [6.23, 5.05, 11.28], "O9": [1.05, 9.28, 5.12], "O10": [8.16, 1.17, 2.05], "O11": [3.71, 6.3, 8.39], "O12": [8.64, 11.21, 5.22], "O13": [7.39, 12.85, 9.12], "O14": [10.16, 10.38, 7.39], "O15": [6.59, 2.42, 10.17], "O16": [5.49, 1.32, 7.93], "O17": [4.32, 9.6, -0.25], "O18": [4.44, 1.94, 1.86], "O19": [4.0, 9.13, 11.05], "O20": [3.39, 11.29, 3.52], "O21": [5.86, 5.24, 2.59], "O22": [11.15, 13.28, 7.01], "O23": [1.62, 2.16, 2.74], "O24": [-0.07, 7.97, 1.13], "O25": [1.06, 6.71, 4.19], "O26": [1.46, 9.96, 10.69], "O27": [2.51, 7.18, 6.17], "O28": [1.25, 13.8, 7.53], "O29": [5.95, 11.8, 4.39], "O30": [4.47, 12.46, 0.84], "O31": [6.75, 11.31, 7.14], "O34": [4.14, 4.03, 9.62], "O35": [5.58, 10.44, 2.01], "O36": [6.07, 4.65, 7.82], "O37": [3.16, 1.42, 5.09], "O38": [1.94, 9.13, 2.79], "O39": [11.51, 11.62, 5.25], "O40": [1.75, 4.41, 5.19], "O41": [4.18, 5.29, 5.98], "O42": [-1.34, 8.04, 5.13], "O43": [10.27, 16.11, 0.11], "O44": [9.93, 2.03, 6.95], "O45": [4.69, 12.64, 12.86], "O46": [2.83, 0.33, 7.73], "O47": [6.65, 2.64, 3.63], "O48": [1.66, 11.72, 5.66], "O49": [4.18, 4.5, 1.08], "O50": [3.72, 3.04, 7.21], "O51": [2.69, 8.83, 8.65], "O52": [7.29, 11.74, 13.53], "O53": [3.29, 11.76, 10.92], "O54": [2.72, 14.42, 11.98], "O55": [1.13, 12.14, 12.22], "O56": [5.69, 14.41, 10.68], "O57": [2.11, 15.79, 9.42], "O58": [2.32, 11.44, 8.35], "O59": [0.66, 11.56, 3.1], "O60": [1.72, 10.14, 0.46], "O61": [8.12, 0.83, 8.66], "O62": [6.31, 11.59, 10.95], "O63": [7.62, 1.54, 5.84], "O64": [0.42, 7.58, 7.42], "O65": [6.67, 3.02, 1.09], "O66": [6.83, -0.29, 11.08], "O67": [8.78, 12.99, 6.94], "O68": [6.7, 12.98, 2.18], "O69": [5.26, 7.81, 2.4], "O70": [1.53, 5.08, 7.8], "O71": [2.12, 8.11, -0.77], "O72": [3.04, 7.53, 13.65], "O73": [4.07, 3.4, 3.69], "O74": [2.63, 6.88, 1.38], "O75": [1.4, 6.81, 9.9], "O76": [-0.51, 5.59, 5.94], "O77": [6.01, 13.67, 6.39], "O78": [-0.89, 3.57, 7.89], "O79": [7.7, 9.9, 9.28], "O80": [7.87, 13.75, 4.57], "W81": [-0.21, 1.66, 7.85], "W82": [6.63, 11.16, 8.99], "W83": [9.33, 15.32, 4.32], "W84": [5.5, 3.45, 2.49], "W85": [1.04, 12.02, 7.33], "W86": [2.85, 12.85, 12.53], "W87": [1.55, 8.41, 1.14], "W88": [5.41, 3.64, 10.83], "W90": [6.13, 0.61, 9.55], "W91": [7.67, 1.62, 0.28], "W92": [2.72, 5.87, 4.94], "W93": [10.03, 11.65, 6.31], "W94": [0.59, 10.31, 12.24], "W95": [0.25, 7.69, 5.52], "W96": [5.57, 8.93, 0.97], "W97": [2.01, 7.17, 8.38], "W98": [6.54, 12.7, 12.39], "W101": [1.8, 10.68, 3.95], "W102": [5.24, 12.26, 2.59], "W103": [9.82, 14.66, 7.44], "W104": [0.34, 4.29, 6.74], "W105": [4.39, 4.68, 7.73], "W106": [4.37, 6.2, 1.57], "F108": [-1.02, 10.78, 11.47]}}]}